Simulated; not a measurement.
{"formula": "Sc2O2Te", "space_group": "I4/mmm", "property": "effective masses", "method": {"name": "r²SCAN without spin–orbit coupling or phonons, as the bare bands' conductivity masses, averaged over each edge's carriers at 300 K", "program": "The DFT code and BoltzTraP2 26.3.1", "known_error": "In our tests against HSE06 with spin–orbit coupling, r²SCAN's mean masses were 8% off for the electrons of 12 semiconductors and 13% off for the holes of nine, which were mostly too light."}, "notes": ["A carrier's mass is the harmonic mean over directions.", "The distance to the next band is the least at one k-point, among the states within 0.1 eV of the edge.", "Coordinates of k are in the reciprocal axes of the conventional cell."], "caution": "The crystal's structure or ground state is in some doubt; see the notes after the results.", "values": {"electron_mass_mₑ": 1.5, "electron_masses_by_direction_mₑ": {"in the ab plane": 1.0, "along c": 31}, "electron_density_of_states_mass_mₑ": 3.1, "effective_density_of_conduction_states_at_300_K_per_cm3": 1.4e+20, "conduction_bottom_at": "zone-boundary point k = (0.5, 0.5, 0)", "distance_to_the_next_conduction_band_eV": 0.9, "hole_mass_mₑ": 0.4, "hole_masses_by_direction_mₑ": {"in the ab plane": 0.27, "along c": 7.4}, "hole_density_of_states_mass_mₑ": 2.6, "effective_density_of_valence_states_at_300_K_per_cm3": 1.1e+20, "valence_top_at": "near k = (0.44, 0, 0)", "distance_to_the_next_valence_band_eV": 1.99}, "structure": {"cell": {"a": 3.712, "c": 11.776}, "sites": [["Sc", "4e", 0, 0, 0.3325], ["O", "4d", 0, 0.5, 0.25], ["Te", "2a", 0, 0, 0]], "relaxed_in": "r²SCAN", "starting_structure": "a calculated one from the Alexandria database"}, "ground_state": {"method": "r²SCAN", "program": "dft", "energy_above_hull_meV_per_atom": 47, "magnetic_order": "none"}, "notes_on_the_results": {"notes": ["The remaining notes are on the crystal's structure and ground state.", "Learned potentials relaxed some other structures of this formula and put them higher, and DFT didn't calculate them, so one may still be lower.", "In r²SCAN, a gap as narrow as this crystal's is often half the real one, or less."]}, "run_times": {"this_property": ["r²SCAN single point with band energies, 6 runs (5 atoms, 288 k-points): from 7 s (bands at 87 k-points) to 11 s (bands at 320 k-points) on 4 vCPUs (AMD EPYC), summing to 55 s.", "BoltzTraP2, band interpolation and Boltzmann transport (5 atoms, 2 bands, 721 irreducible k-points): 50 s on 4 vCPUs (AMD EPYC).", "Together these used 7.0 vCPU-minutes."]}}